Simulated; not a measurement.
{"material": "amorphous SiO₂/largely crystalline HfO₂ with an oxide layer of 75% Nb and 25% Sr", "family": "dipole layers between amorphous silica and largely crystalline hafnia", "design": {"dopant": "Sr", "codopant": "Nb", "share": 75}, "added_cations_1e14_per_cm2": {"Nb": 5.44, "Sr": 1.81}, "method": "Learned potentials made this structure. NEP89 quenched the two films, and PET-MAD relaxed them, and then, with every mass set to 25 u, melted the middle of the stack at 5000 K, held it at 3200 K for 4.5 ps, cooled it to 1400 K in 9 ps and then to 100 K, and relaxed it. r²SCAN at 500 eV (PAW, Γ point, dipole correction) then relaxed it for up to 12 steps, towards 0.12 eV/Å. Atoms tagged 0 stayed where the potentials put them, and those tagged 2 moved as one body. The undoped stacks' and crystalline oxides' values were calculated beforehand in the DFT code, with the same PAW files. A threshold shift is the vacuum step of a blank, which is the same stack with a layer of HfO₂, less this stack's.", "check_against_measurements": "This method missed its check: for six elements, differences between mean shifts were 0.32 V off, where 0.25 was allowed and predicting no change gives 0.44. That supports a large change's direction, and not its size. The other quantities are unchecked. No measured shift was compared for Nb. Measured with Sr alone, in other stacks: the most negative of five caps of unknown dose (Kirsch et al., Applied Physics Letters, 2008), whose shifts were 0.25 to 0.6 V in size (Sivasubramani et al., VLSI Symposium 2007).", "limits": "There is no silicon channel, gate metal or fixed charge, and the layer was put at the interface by hand. The potentials have no explicit long-range electrostatics. PET-MAD's energies favour large dipoles more than r²SCAN's do, so it probably exaggerates differences between layers. The slab's free faces can set its gap. The melt's height is fixed by an assumed volume for each oxide, which the added thickness mostly repeats.", "note": "This is one small glass. Its step scatters from glass to glass by 0.6 to 1.2 V, depending on the layer, so only the mean of many is a prediction. A state's shares are as the DFT code divides it among the atoms, and another division would give other shares.", "zero_of_the_shifts": "The blank only adds HfO₂ to HfO₂, which should shift nothing, yet its vacuum step lies 0.26 ± 0.05 V from that of the stack with no layer, for an unknown cause. So the zero of these shifts is unsure by about that much, and those from the blank were mostly more negative than the measured ones.", "threshold_shift_of_all_cells_V": {"mean": -0.516, "standard_error": 0.071, "cells": 128, "mean_from_the_stack_with_no_layer": -0.252}, "r2SCAN": {"vacuum_step_hafnia_less_silica_eV": -1.468, "slab_gap_eV": 3.358, "highest_filled_state_shares": {"O": 0.96, "Si": 0.0, "Hf": 0.04, "Nb": 0.0, "Sr": 0.0}, "lowest_empty_state_shares": {"O": 0.34, "Si": 0.01, "Hf": 0.05, "Nb": 0.61, "Sr": 0.0}, "threshold_shift_V": -0.323, "largest_force_left_eV_per_angstrom": 0.212, "dopants": {"Nb": {"effective_coordination_number": 4.45, "oxygen_bond_angstrom": 1.902, "share_of_its_oxygens_on_Si": 0.24, "share_of_its_oxygens_on_Hf": 0.52}, "Sr": {"effective_coordination_number": 5.98, "oxygen_bond_angstrom": 2.576, "share_of_its_oxygens_on_Si": 0.08, "share_of_its_oxygens_on_Hf": 0.5}}, "Si_O_Si_bridges": 44, "oxygens_on_one_Si": 8, "O_O_bonds": 0}, "structure_from_the_learned_potentials": {"cell_angstrom": [10.5, 10.5, 30.0], "elements": "O O Si O Si O Si O O O O Si O Si O O Si O O O O O O Si O O O O Si O O O Si Si Si O O Si O O Si O Si O O Si Si O O Si O Si Si O Si Si O O O O O O O O O O O Si O O Si Si Hf O O Hf O Hf Hf O O O O O O Hf O Hf O O O O O Hf Hf O Hf Hf O O Hf Hf O O Hf Hf Hf O O Hf O Hf O O O O O O Hf Hf O O O Hf O Hf O O O O O O O O O O O O Hf O O O Hf Hf O Nb Nb O O O O O Nb O O O O Nb O O O Nb Nb O Sr Sr O O O", "tags": "1110001100010010101011111100111101111010010011000101000010111001101101012222221122122222112122221221112112112121112222121212112111211111211211211111111111111111111111111", "positions_angstrom": [[7.044, 2.65, 10.619], [3.343, 5.531, 10.115], [0.352, 6.304, 10.947], [10.055, 2.446, 9.175], [4.059, 4.326, 6.225], [10.076, 6.903, 8.017], [2.955, 5.324, 11.676], [8.523, 1.479, 12.531], [9.13, 8.247, 6.138], [6.52, 6.773, 7.98], [8.006, 0.011, 6.07], [4.589, 9.322, 10.609], [5.602, 4.932, 6.159], [1.937, 6.441, 5.917], [1.126, 7.337, 9.965], [5.473, 0.71, 6.807], [6.755, 5.331, 12.34], [7.048, 4.171, 8.212], [7.366, 6.826, 12.431], [9.766, 10.467, 7.923], [9.193, 0.315, 10.348], [5.541, 8.148, 10.062], [3.15, 9.488, 9.798], [3.452, 0.611, 9.583], [4.759, 3.348, 9.535], [9.81, 7.202, 11.805], [3.003, 5.303, 5.379], [2.064, 6.485, 7.542], [9.081, 0.084, 11.93], [7.881, 4.137, 12.56], [1.89, 3.55, 9.361], [3.92, 6.214, 12.531], [3.913, 1.186, 6.651], [8.314, 7.788, 11.558], [6.318, 3.821, 9.714], [4.451, 9.171, 12.198], [1.421, 5.741, 11.999], [9.46, 9.825, 6.433], [6.271, 5.09, 10.782], [7.665, 1.368, 8.265], [1.809, 9.397, 6.174], [8.081, 7.693, 9.957], [6.841, 5.403, 7.156], [6.835, 9.361, 8.183], [8.078, 9.295, 12.083], [0.415, 3.483, 10.034], [6.793, 7.977, 9.039], [0.389, 10.054, 5.649], [3.007, 0.001, 5.942], [3.901, 9.176, 13.725], [3.948, 2.685, 5.933], [3.376, 4.191, 9.224], [1.074, 7.456, 8.378], [0.328, 6.162, 5.612], [9.141, 1.09, 8.939], [9.542, 6.713, 6.49], [3.082, 3.709, 11.927], [3.537, 4.511, 7.706], [5.017, 0.366, 10.114], [7.362, 3.574, 15.848], [10.257, 4.974, 10.179], [3.166, 1.264, 8.097], [1.465, 8.93, 7.737], [2.196, 1.696, 13.347], [5.905, 5.28, 13.714], [2.218, 7.992, 5.412], [0.619, 2.839, 11.522], [7.426, 2.61, 12.21], [8.254, 5.712, 6.377], [2.636, 1.378, 10.739], [6.946, 0.243, 7.313], [2.135, 2.388, 11.885], [9.98, 8.977, 24.184], [2.976, 2.479, 22.615], [8.225, 4.883, 24.61], [8.228, 1.069, 23.095], [9.974, 2.482, 22.612], [4.727, 1.069, 23.098], [3.385, 3.295, 20.677], [8.265, 1.69, 20.961], [2.976, 7.727, 22.598], [1.228, 10.121, 24.616], [5.475, 3.768, 20.162], [8.231, 10.126, 24.616], [9.978, 5.2, 22.796], [6.478, 8.978, 24.188], [6.476, 10.454, 22.806], [1.23, 6.315, 23.078], [1.268, 1.079, 21.03], [1.259, 3.688, 20.766], [4.724, 10.125, 24.621], [2.53, 7.32, 18.488], [9.983, 7.728, 22.596], [2.978, 3.733, 24.196], [6.477, 3.736, 24.192], [8.226, 2.44, 24.568], [3.1, 7.33, 20.38], [9.976, 3.734, 24.194], [9.979, 10.454, 22.8], [3.002, 2.148, 19.139], [2.719, 0.215, 19.906], [8.572, 3.956, 17.549], [4.729, 2.438, 24.572], [4.283, 0.129, 14.383], [6.336, 9.02, 20.576], [1.228, 1.068, 23.094], [10.228, 2.384, 20.469], [10.356, 6.883, 18.812], [1.228, 7.679, 24.554], [1.017, 5.21, 19.382], [1.228, 4.877, 24.612], [0.456, 9.215, 14.391], [4.038, 9.174, 20.348], [10.023, 2.688, 16.566], [6.478, 5.201, 22.79], [8.231, 7.685, 24.55], [6.473, 2.48, 22.611], [2.98, 5.198, 22.798], [1.059, 8.578, 18.016], [8.228, 6.318, 23.076], [3.079, 5.054, 19.674], [4.729, 4.882, 24.612], [8.31, 9.12, 20.721], [2.978, 8.976, 24.186], [0.94, 7.833, 16.079], [9.826, 7.914, 20.51], [1.224, 2.434, 24.569], [6.339, 7.584, 19.337], [3.936, 3.566, 14.535], [1.129, 9.0, 20.104], [6.48, 7.73, 22.598], [9.389, 5.366, 16.242], [1.222, 6.532, 20.993], [0.257, 0.071, 15.817], [9.552, 9.252, 17.911], [9.767, 3.991, 19.223], [4.731, 7.684, 24.55], [10.478, 1.347, 18.775], [6.587, 5.757, 20.009], [2.978, 10.452, 22.802], [7.317, 2.557, 18.582], [2.08, 10.336, 18.007], [4.728, 6.316, 23.077], [0.79, 5.85, 16.058], [2.264, 5.639, 14.756], [8.405, 9.45, 16.45], [6.532, 1.985, 20.148], [1.527, 4.777, 17.479], [6.972, 8.505, 16.745], [4.8, 6.42, 21.012], [6.293, 2.208, 13.351], [4.874, 5.686, 16.132], [4.123, 5.97, 14.491], [10.379, 10.173, 12.773], [8.298, 6.307, 20.934], [2.293, 9.015, 13.798], [2.335, 2.136, 16.302], [3.437, 1.885, 14.792], [6.318, 0.231, 19.549], [4.503, 7.879, 14.533], [7.207, 5.25, 18.205], [6.632, 2.044, 15.24], [0.702, 1.42, 17.075], [4.573, 1.412, 20.995], [3.94, 3.942, 17.472], [7.185, 6.36, 15.65], [9.082, 8.492, 14.972], [5.077, 1.913, 16.182], [7.777, 0.681, 15.79]]}, "structure_after_r2SCAN": {"cell_angstrom": [10.5, 10.5, 30.0], "elements": "O O Si O Si O Si O O O O Si O Si O O Si O O O O O O Si O O O O Si O O O Si Si Si O O Si O O Si O Si O O Si Si O O Si O Si Si O Si Si O O O O O O O O O O O Si O O Si Si Hf O O Hf O Hf Hf O O O O O O Hf O Hf O O O O O Hf Hf O Hf Hf O O Hf Hf O O Hf Hf Hf O O Hf O Hf O O O O O O Hf Hf O O O Hf O Hf O O O O O O O O O O O O Hf O O O Hf Hf O Nb Nb O O O O O Nb O O O O Nb O O O Nb Nb O Sr Sr O O O", "tags": "1110001100010010101011111100111101111010010011000101000010111001101101012222221122122222112122221221112112112121112222121212112111211111211211211111111111111111111111111", "positions_angstrom": [[7.11, 2.664, 10.639], [3.374, 5.537, 10.121], [0.435, 6.3, 10.969], [10.055, 2.446, 9.175], [4.059, 4.326, 6.225], [10.076, 6.903, 8.017], [3.058, 5.359, 11.705], [8.68, 1.519, 12.495], [9.13, 8.247, 6.138], [6.52, 6.773, 7.98], [8.006, 0.011, 6.07], [4.662, 9.363, 10.595], [5.602, 4.932, 6.159], [1.937, 6.441, 5.917], [1.156, 7.342, 9.961], [5.473, 0.71, 6.807], [6.898, 5.353, 12.334], [7.048, 4.171, 8.212], [7.413, 6.879, 12.399], [9.766, 10.467, 7.923], [9.188, 0.284, 10.315], [5.529, 8.135, 10.037], [3.172, 9.526, 9.885], [3.493, 0.633, 9.586], [4.798, 3.367, 9.556], [9.86, 7.183, 11.795], [3.003, 5.303, 5.379], [2.064, 6.485, 7.542], [9.204, 0.109, 11.9], [8.076, 4.198, 12.488], [1.934, 3.527, 9.361], [4.104, 6.196, 12.528], [3.913, 1.186, 6.651], [8.389, 7.825, 11.55], [6.361, 3.825, 9.732], [4.698, 9.3, 12.196], [1.536, 5.825, 12.038], [9.46, 9.825, 6.433], [6.342, 5.092, 10.801], [7.665, 1.368, 8.265], [1.809, 9.397, 6.174], [8.098, 7.757, 9.957], [6.841, 5.403, 7.156], [6.835, 9.361, 8.183], [8.226, 9.318, 12.143], [0.466, 3.45, 10.044], [6.793, 7.977, 9.039], [0.389, 10.054, 5.649], [3.007, 0.001, 5.942], [4.109, 9.202, 13.703], [3.948, 2.685, 5.933], [3.409, 4.195, 9.232], [1.074, 7.456, 8.378], [0.328, 6.162, 5.612], [9.141, 1.09, 8.939], [9.542, 6.713, 6.49], [3.14, 3.751, 11.973], [3.537, 4.511, 7.706], [5.082, 0.375, 10.013], [7.527, 3.71, 16.121], [10.353, 4.958, 10.22], [3.166, 1.264, 8.097], [1.465, 8.93, 7.737], [2.322, 1.727, 13.39], [6.119, 5.266, 13.756], [2.218, 7.992, 5.412], [0.702, 2.812, 11.531], [7.587, 2.663, 12.21], [8.254, 5.712, 6.377], [2.767, 1.433, 10.771], [6.946, 0.243, 7.313], [2.229, 2.412, 11.926], [10.578, 9.397, 24.445], [3.574, 2.9, 22.876], [8.823, 5.304, 24.872], [8.826, 1.49, 23.357], [10.572, 2.902, 22.874], [5.325, 1.49, 23.36], [3.951, 3.586, 20.868], [8.877, 2.063, 21.217], [3.574, 8.148, 22.86], [1.826, 10.542, 24.877], [6.065, 4.209, 20.492], [8.829, 10.546, 24.878], [10.576, 5.62, 23.057], [7.076, 9.399, 24.449], [7.074, 10.875, 23.068], [1.827, 6.736, 23.34], [1.854, 1.481, 21.31], [1.82, 4.067, 20.932], [5.322, 10.545, 24.883], [2.896, 7.541, 18.758], [10.581, 8.148, 22.857], [3.576, 4.153, 24.458], [7.075, 4.156, 24.453], [8.823, 2.86, 24.829], [3.656, 7.742, 20.607], [10.574, 4.154, 24.456], [10.577, 10.874, 23.061], [3.63, 2.378, 19.348], [2.841, 0.526, 19.818], [8.946, 4.138, 17.786], [5.327, 2.858, 24.833], [4.356, 0.137, 14.45], [6.94, 9.393, 20.864], [1.826, 1.489, 23.356], [10.815, 2.736, 20.669], [10.725, 7.241, 19.009], [1.826, 8.1, 24.816], [1.598, 5.572, 19.542], [1.826, 5.298, 24.873], [0.738, 9.354, 14.213], [4.252, 9.626, 20.401], [10.057, 2.528, 16.92], [7.076, 5.621, 23.052], [8.828, 8.106, 24.811], [7.071, 2.901, 22.873], [3.577, 5.618, 23.059], [1.437, 8.676, 18.065], [8.826, 6.739, 23.338], [3.638, 5.283, 19.753], [5.327, 5.302, 24.874], [8.874, 9.468, 20.936], [3.575, 9.397, 24.448], [1.199, 7.928, 16.165], [10.354, 8.214, 20.775], [1.821, 2.855, 24.83], [6.816, 7.993, 19.581], [4.146, 3.499, 14.552], [1.36, 9.428, 20.11], [7.078, 8.151, 22.859], [9.724, 5.399, 16.306], [1.778, 6.932, 21.198], [0.722, 0.329, 15.436], [10.201, 10.031, 17.641], [10.31, 4.272, 19.347], [5.329, 8.105, 24.811], [11.369, 1.622, 19.059], [7.105, 6.133, 20.206], [3.576, 10.873, 23.064], [7.734, 2.894, 18.868], [2.429, 10.44, 17.89], [5.326, 6.737, 23.338], [1.096, 5.956, 16.056], [2.547, 5.664, 14.759], [8.816, 9.757, 16.324], [7.074, 2.383, 20.527], [1.9, 5.129, 17.584], [7.604, 8.688, 16.954], [5.329, 6.845, 21.251], [6.507, 2.344, 13.411], [5.119, 5.751, 16.151], [4.398, 6.036, 14.487], [10.596, 10.228, 12.586], [8.816, 6.659, 21.178], [2.531, 8.873, 13.658], [2.408, 2.273, 16.392], [3.516, 1.881, 14.884], [6.862, 0.605, 19.926], [4.784, 7.936, 14.515], [7.704, 5.604, 18.4], [6.77, 2.27, 15.318], [0.878, 1.316, 17.16], [5.275, 1.937, 21.329], [4.164, 4.016, 17.515], [7.448, 6.466, 15.895], [9.4, 8.686, 14.903], [5.233, 1.939, 16.24], [7.912, 0.821, 15.66]]}, "run_times": ["melt and quench of 2 cells with the learned potential PET-MAD, 64 runs (169 atoms): 2,205 to 4,944 s each on 4 vCPUs (AMD EPYC, Intel Xeon).", "r²SCAN relaxation, 128 runs (169 atoms): 111 to 1,099 s each on 16 vCPUs (AMD EPYC, Intel Xeon).", "HSE06 single point, 4 runs (169 atoms): 455 to 618 s each on 16 vCPUs (AMD EPYC)."]}